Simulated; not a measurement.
{"formula": "NaTaN2", "space_group": "R-3m", "property": "orbital make-up of the electronic states", "method": {"name": "r²SCAN, with Löwdin's projections of the states", "program": "our DFT code", "known_error": "In our tests on 61 crystals, our DFT code and VASP agreed within 0.05 eV on a centre and 1 point on a share nine times in ten, but another choice of orbitals often changes a share by 10 to 60% of itself, and typically moves a centre by 0.1 eV, or by 0.3 for an early metal's d and 0.7 for a metal's p."}, "notes": ["Our DFT code projects the states on free atoms' orbitals, made orthogonal by Löwdin's method, and our own script averages over energy, so counts and shares are approximate.", "A shell's centre is the mean energy of the middle 80% of its filled states, over all its element's atoms, and its marks are the means around their 10% and 90% points. Its count includes its share of the bonds, so a formally empty shell has one too.", "What a shell has below the lowest energy that is counted, as in the 2s bands of N, O and F, is left out, so its count can be short.", "Energies are from the valence-band top, and states are counted down to −12 eV. A shell may have gaps between its marks, so its centre is a mean and needn't be a level. Weight in a distant band can pull a mark far out, and the centre too.", "The shares of the highest filled and the lowest empty state are means over any states that are degenerate with them. Those within 0.3 eV can differ, since a flatter band nearby can outweigh that state.", "The rest of the states lies in shells that aren't named, such as most elements' outer s, or in no orbital, as between the atoms. Most metals' empty p shells aren't projected on, so their neighbours' counts and shares take in part of that weight.", "These states are calculated without spin–orbit coupling, which would split Ta 5d.", "The remaining notes are on the crystal's structure and ground state.", "The gap in r²SCAN is typically 20 to 30% too narrow, by our tests."], "caution": "The crystal's structure or ground state is in some doubt; see the notes after the results.", "structure": {"cell": {"a": 3.121, "c": 16.905}, "sites": [["Na", "3a", 0, 0, 0], ["Ta", "3b", 0, 0, 0.5], ["N", "6c", 0, 0, 0.231]], "relaxed_in": "r²SCAN", "starting_structure": "a calculated one from the Materials Project"}, "values": {"filled_shells": {"Ta 5d": {"electrons_per_atom": 2.6, "centre_eV": -3.9, "lower_mark_eV": -5.3, "upper_mark_eV": -1.9}, "N 2p": {"electrons_per_atom": 4.3, "centre_eV": -2.74, "lower_mark_eV": -4.9, "upper_mark_eV": -0.7}}, "shares_within_0.3_eV_of_the_valence_band_top_percent": {"N 2p": 95, "Ta 5d": 3, "the rest": 3}, "shares_within_0.3_eV_of_the_conduction_band_bottom_percent": {"Ta 5d": 62, "N 2p": 27, "the rest": 12}, "shares_of_the_highest_filled_state_percent": {"N 2p": 98, "the rest": 2}, "shares_of_the_lowest_empty_state_percent": {"Ta 5d": 64, "N 2p": 25, "the rest": 11}}, "ground_state": {"method": "r²SCAN", "program": "our DFT code", "energy_above_hull_meV_per_atom": 0, "magnetic_order": "none"}, "notes_on_the_results": {"notes": ["The remaining notes are on the crystal's structure and ground state.", "Learned potentials relaxed some other structures of this formula and put them higher, and DFT didn't calculate them, so one may still be lower."]}, "run_times": {"this_property": ["Our DFT code, r²SCAN single point with density of states (4 atoms, 9×9×9 k-mesh, 21×21×21 k-mesh for the density of states): 14 s on 4 vCPUs (AMD EPYC)."]}}